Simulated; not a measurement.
{"series": "dissociative adsorption, as the crystal changes (reaction: B₂H₆(g) → BH₃* + BH₃(g); face: (001)-2×1; cover of the other sites: H; site: the two atoms of one dimer; strain: strained by −3.0% in its plane)", "what_changes": "the crystal", "about": "These values are gathered from the members' own records, and the series may have further members that aren't given here. A pair of members is compared in the methods that have both. The methods disagree on it if two put it in opposite orders, each by more than any stated margin, and it's otherwise too close to tell if one is within that margin. Signs are counted likewise. A percentage is null where the mean size is within the margin. Agreement between methods doesn't show that they're right.", "quantities": [{"quantity": "the adsorption energy, in eV", "methods_and_checks": [{"for": ["Ge, at the two atoms of one dimer (bare Ge and bare Ge)"], "about": "Plane-wave PAW DFT on slabs in the DFT code, with no zero-point terms. A learned potential proposed the structures, r²SCAN+rVV10 converged them, and any other method is a single point on those. This sort of step missed our check against measurements. Against 3 measured activation energies of hydrides' and HCl's sticking on Si(001) and Ge(001), with zero-point terms added and the lowest of our mechanisms for each, r²SCAN+rVV10 was off by 0.33 eV on average (98% of their mean size), and too low in each. On the same structures the error was 0.26 eV (77%) in HSE06-D3(BJ), 0.21 eV (62%) in rev-vdW-DF2, 0.19 eV (57%) in RPBE. An apparent activation energy of sticking is only a rough measure of the saddle's energy from the gas. RPBE has no dispersion term, so can put a state that dispersion binds, as it does a large adsorbed molecule, far too high. The methods' agreement is therefore also counted without it."}, {"for": ["Si, at the two atoms of one dimer (bare Si and bare Si)"], "about": "Plane-wave PAW DFT on slabs in the DFT code, with no zero-point terms. A learned potential proposed the structures, r²SCAN+rVV10 converged them, and any other method is a single point on those. This sort of step missed our check against measurements. Against 3 measured activation energies of hydrides' and HCl's sticking on Si(001) and Ge(001), with zero-point terms added and the lowest of our mechanisms for each, r²SCAN+rVV10 was off by 0.33 eV on average (98% of their mean size), and too low in each. On the same structures the error was 0.26 eV (77%) in HSE06-D3(BJ), 0.21 eV (62%) in rev-vdW-DF2, 0.19 eV (57%) in RPBE. An apparent activation energy of sticking is only a rough measure of the saddle's energy from the gas. RPBE has no dispersion term, so can put a state that dispersion binds, as it does a large adsorbed molecule, far too high. The methods' agreement is therefore also counted without it. A value “on a cluster” is a hybrid's on the slab, corrected to the named method on a cluster that is cut from it, and so isn't independent of that hybrid's."}], "members": [{"member": "Ge, at the two atoms of one dimer (bare Ge and bare Ge)", "note": "Its own record lists a doubt.", "r²SCAN+rVV10": -0.31, "HSE06-D3(BJ)": -0.41, "rev-vdW-DF2": -0.28, "RPBE": 0.21}, {"member": "Si, at the two atoms of one dimer (bare Si and bare Si)", "note": "Its own record lists a doubt.", "r²SCAN+rVV10": -0.31, "CCSD(T) on a cluster": -0.29, "HSE06-D3(BJ)": -0.41, "rev-vdW-DF2": -0.3, "RPBE": 0.1, "ωB97M-V": -0.37}], "agreement": {"margin": 0.03, "all methods but RPBE and CCSD(T) on a cluster": {"on_each_member's_sign": {"agree": 2, "disagree": 0}, "on_each_pair's_order": {"agree": 0, "disagree": 0, "too_close_to_tell": 1}}, "all methods": {"on_each_member's_sign": {"agree": 0, "disagree": 2}, "on_each_pair's_order": {"agree": 0, "disagree": 0, "too_close_to_tell": 1}}, "HSE06-D3(BJ) against r²SCAN+rVV10": {"on_each_member's_sign": {"agree": 2, "disagree": 0}, "on_each_pair's_order": {"agree": 0, "disagree": 0, "too_close_to_tell": 1}, "mean_difference": -0.1, "mean_absolute_difference_as_percent_of_the_mean_size": 32.3, "mean_absolute_difference_in_changes_between_members_as_percent_of_their_mean_size": null}, "rev-vdW-DF2 against r²SCAN+rVV10": {"on_each_member's_sign": {"agree": 2, "disagree": 0}, "on_each_pair's_order": {"agree": 0, "disagree": 0, "too_close_to_tell": 1}, "mean_difference": 0.02, "mean_absolute_difference_as_percent_of_the_mean_size": 6.5, "mean_absolute_difference_in_changes_between_members_as_percent_of_their_mean_size": null}, "RPBE against r²SCAN+rVV10": {"on_each_member's_sign": {"agree": 0, "disagree": 2}, "on_each_pair's_order": {"agree": 0, "disagree": 0, "too_close_to_tell": 1}, "mean_difference": 0.465, "mean_absolute_difference_as_percent_of_the_mean_size": 150.0, "mean_absolute_difference_in_changes_between_members_as_percent_of_their_mean_size": null}}}, {"quantity": "the reaction energy, in eV", "methods_and_checks": [{"for": ["Ge, at the two atoms of one dimer (bare Ge and bare Ge)"], "about": "Plane-wave PAW DFT on slabs in the DFT code, with no zero-point terms. A learned potential proposed the structures, r²SCAN+rVV10 converged them, and any other method is a single point on those. This sort of step missed our check against measurements. Against 3 measured activation energies of hydrides' and HCl's sticking on Si(001) and Ge(001), with zero-point terms added and the lowest of our mechanisms for each, r²SCAN+rVV10 was off by 0.33 eV on average (98% of their mean size), and too low in each. On the same structures the error was 0.26 eV (77%) in HSE06-D3(BJ), 0.21 eV (62%) in rev-vdW-DF2, 0.19 eV (57%) in RPBE. An apparent activation energy of sticking is only a rough measure of the saddle's energy from the gas. RPBE has no dispersion term, so can put a state that dispersion binds, as it does a large adsorbed molecule, far too high. The methods' agreement is therefore also counted without it."}, {"for": ["Si, at the two atoms of one dimer (bare Si and bare Si)"], "about": "Plane-wave PAW DFT on slabs in the DFT code, with no zero-point terms. A learned potential proposed the structures, r²SCAN+rVV10 converged them, and any other method is a single point on those. This sort of step missed our check against measurements. Against 3 measured activation energies of hydrides' and HCl's sticking on Si(001) and Ge(001), with zero-point terms added and the lowest of our mechanisms for each, r²SCAN+rVV10 was off by 0.33 eV on average (98% of their mean size), and too low in each. On the same structures the error was 0.26 eV (77%) in HSE06-D3(BJ), 0.21 eV (62%) in rev-vdW-DF2, 0.19 eV (57%) in RPBE. An apparent activation energy of sticking is only a rough measure of the saddle's energy from the gas. RPBE has no dispersion term, so can put a state that dispersion binds, as it does a large adsorbed molecule, far too high. The methods' agreement is therefore also counted without it. A value “on a cluster” is a hybrid's on the slab, corrected to the named method on a cluster that is cut from it, and so isn't independent of that hybrid's."}], "members": [{"member": "Ge, at the two atoms of one dimer (bare Ge and bare Ge)", "note": "Its own record lists a doubt.", "r²SCAN+rVV10": 0.64, "HSE06-D3(BJ)": 0.67, "rev-vdW-DF2": 0.86, "RPBE": 1.07}, {"member": "Si, at the two atoms of one dimer (bare Si and bare Si)", "note": "Its own record lists a doubt.", "r²SCAN+rVV10": -0.09, "CCSD(T) on a cluster": -0.18, "HSE06-D3(BJ)": -0.05, "rev-vdW-DF2": 0.04, "RPBE": 0.26, "ωB97M-V": -0.19}], "agreement": {"margin": 0.03, "all methods but RPBE and CCSD(T) on a cluster": {"on_each_member's_sign": {"agree": 1, "disagree": 1}, "on_each_pair's_order": {"agree": 1, "disagree": 0}}, "all methods": {"on_each_member's_sign": {"agree": 1, "disagree": 1}, "on_each_pair's_order": {"agree": 1, "disagree": 0}}, "HSE06-D3(BJ) against r²SCAN+rVV10": {"on_each_member's_sign": {"agree": 2, "disagree": 0}, "on_each_pair's_order": {"agree": 1, "disagree": 0}, "mean_difference": 0.035, "mean_absolute_difference_as_percent_of_the_mean_size": 9.6, "mean_absolute_difference_in_changes_between_members_as_percent_of_their_mean_size": 1.4}, "rev-vdW-DF2 against r²SCAN+rVV10": {"on_each_member's_sign": {"agree": 1, "disagree": 1}, "on_each_pair's_order": {"agree": 1, "disagree": 0}, "mean_difference": 0.175, "mean_absolute_difference_as_percent_of_the_mean_size": 47.9, "mean_absolute_difference_in_changes_between_members_as_percent_of_their_mean_size": 12.3}, "RPBE against r²SCAN+rVV10": {"on_each_member's_sign": {"agree": 1, "disagree": 1}, "on_each_pair's_order": {"agree": 1, "disagree": 0}, "mean_difference": 0.39, "mean_absolute_difference_as_percent_of_the_mean_size": 106.8, "mean_absolute_difference_in_changes_between_members_as_percent_of_their_mean_size": 11.0}}}]}